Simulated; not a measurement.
{"formula": "In7Br9", "space_group": "Pa-3", "property": "refractive index and optical absorption", "method": {"name": "r²SCAN+rVV10 by independent particles, moved to HSE06's gap, without excitons, local fields, phonons or spin–orbit coupling", "program": "dft", "known_error": "In our tests on 54 crystals with direct gaps over 1.2 eV, it missed the refractive index measured below the gap by 3% on average, while Abbe numbers were about a quarter too high, and absorption near the edge was often only half the measured."}, "notes": ["The onsets share the error of HSE06's gap. In our tests on 31 oxides and halides of Zn, Cd, Ga, In, Ge, Sn or Sb, HSE06's gap was nearly always narrower than the measured one, by 0.55 eV on average.", "The remaining notes are on the crystal's structure and ground state.", "The gap of a halide in r²SCAN+rVV10 is typically 25 to 35% too narrow, by our tests."], "caution": "Some of these results are doubtful; see the notes after them.", "values": {"refractive_index_at_long_wavelengths": 2.41, "electronic_permittivity": 5.83, "refractive_index_at_589_nm": 2.66, "abbe_number": null, "onset_of_direct_absorption_at_1_per_μm_eV": 2.43, "onset_above_band_gap_eV": 0.4, "onset_of_direct_absorption_at_10_per_μm_eV": 2.75, "direct_absorption_at_589_nm_per_μm": 0, "efficiency_of_an_ideal_solar_cell_0.5_μm_thick_by_direct_absorption_percent": 12.0}, "structure": {"cell": {"a": 12.559}, "sites": [["In", "4a", 0, 0, 0], ["In", "24d", 0.0699, 0.1746, 0.6822], ["Br", "4b", 0.5, 0.5, 0.5], ["Br", "8c", 0.3295, 0.3295, 0.3295], ["Br", "24d", 0.0475, 0.5531, 0.2978]], "relaxed_in": "r²SCAN+rVV10", "starting_structure": "a calculated one from the Materials Project"}, "ground_state": {"method": "r²SCAN+rVV10", "program": "dft", "energy_above_hull_meV_per_atom": 0, "magnetic_order": "none"}, "notes_on_the_results": {"notes": ["Every transition is moved up by 0.44 eV, which makes the least direct gap 2.03 eV, as in HSE06. That is also its band gap.", "The transition across r²SCAN+rVV10's least direct gap, at Γ, is forbidden or nearly so: its Kane energy 2|p|²/m is under 0.01 eV. The first transition at that point whose mean Kane energy is 1 eV or more lies 1.12 eV higher.", "Direct absorption that is under 1 per μm, but can still matter in a thick piece, begins at the least direct gap of 2.03 eV.", "Up to 9 eV, the mean ε₂, smoothed by 0.1 eV, has peaks of 1.8 at 2.8 eV, 7.3 at 4.3 eV, 8.9 at 5.3 eV and 8.2 at 6.2 eV.", "The index rises by 0.3369 from 656 to 486 nm, for an Abbe number of 4.9, which doesn't count, since the crystal absorbs at or near those wavelengths.", "Sunlight (AM1.5G) offers 13.8 mA/cm² above the band gap of 2.03 eV, of which a film 500 nm thick on a mirror, with no reflection at its front, absorbs 7.6. With only the radiative loss of a perfect absorber with that gap, a film's efficiency would be 12.0%."]}, "run_times": {"this_property": ["HSE06 single point (64 atoms, 4 k-points): 33 s on 32 vCPUs (Intel Xeon).", "r²SCAN+rVV10 single point with independent-particle optics (64 atoms, 3×3×3 k-mesh, 650 bands, k·p interpolation between the k-points): 2.0 min on 16 vCPUs (Intel Xeon).", "r²SCAN+rVV10 single point with independent-particle optics (64 atoms, 3×3×3 k-mesh, 1 k-point for the optics, 120 empty bands): 64 s on 16 vCPUs (AMD EPYC).", "Together these used 66 vCPU-minutes."]}}